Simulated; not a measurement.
{"formula": "CaBi4O9", "space_group": "P2/c", "property": "point defect", "of": {"defect": "Cl on O's site", "site": ["O", "2f", 0.5, 0.4274, 0.25]}, "method": {"name": "r²SCAN supercell at one k-point, searched from several starting structures in PBEsol, corrected for its size, and set against HSE06's band edges", "program": "VASP 6.6.1, with our DFT code for the band edges and the permittivity, and pydefect 0.10.1 for the correction", "known_error": "Twenty donors' levels were 0.15 eV from measured ones on average, but the seven deeper than 0.1 eV were 0.4 off and the worst 1.4; formation energies were 0.5 eV off for Schottky and Frenkel pairs, nearly all in halides, and a like calculation of neutral oxygen vacancies was 0.8 eV off."}, "notes": ["The band edges are HSE06's, by our DFT code, 2.2 eV apart. Aligned by the mean electrostatic potential, HSE06's valence-band top lies 0.52 eV below r²SCAN's, and its conduction-band bottom 0.26 eV above r²SCAN's, whose gap is 1.41 eV with the supercell's settings. These values leave out spin–orbit coupling, which narrows the ground state's gap by 0.05 eV. Unless it is said below, a deep level stays put while those edges move, so its depth changes by that edge's shift.", "Only the nearest neighbours are listed, so longer bonds may be left out.", "The remaining notes are on the crystal's structure and ground state.", "The gap in r²SCAN is typically 20 to 30% too narrow, by our tests."], "caution": "Some of these results are doubtful; see the notes after them.", "structure": {"cell": {"a": 8.248, "b": 5.712, "c": 11.406, "beta": 129.98}, "sites": [["Ca", "2e", 0, 0.2399, 0.25], ["Bi", "4g", 0.202, 0.2992, 0.0497], ["Bi", "4g", 0.3882, 0.2491, 0.8541], ["O", "2f", 0.5, 0.4274, 0.25], ["O", "4g", 0.1062, 0.4219, 0.6372], ["O", "4g", 0.1792, 0.0747, 0.1744], ["O", "4g", 0.2694, 0.047, 0.9523], ["O", "4g", 0.2896, 0.4846, 0.4449]], "relaxed_in": "r²SCAN", "starting_structure": "a calculated one from the Materials Project"}, "values": {"stable_charges": null, "transition_levels": null, "formation_energy_with_fermi_level_at_valence_band_top_eV": null, "formation_energy_with_fermi_level_in_mid_gap_eV": null}, "ground_state": {"method": "r²SCAN", "program": "our DFT code", "energy_above_hull_meV_per_atom": 26, "magnetic_order": "none"}, "notes_on_the_results": {"notes": ["Charges from +1 to −1 were calculated, in a supercell of 56 atoms whose images lie 10.0 Å apart. There, at one mean-value k-point, away from Γ, VASP relaxed 13 defect structures with PBEsol, and then, with r²SCAN, the best at each charge that the defect held. A relaxation stops, often at its first step in the second functional, once it is predicted to gain under 4 meV more in the first or 8 meV in the second, and that gain is counted. One that runs out of steps may have up to 50 meV left. The size correction (after Kumagai and Oba) uses a static permittivity of 21 to 30 by axis. Of three sites it is on the one that is lowest at a charge of +1, by 0.02 and 0.76 eV in PBEsol. Its other charges were started only there, and on another site its levels may differ. Of the five sites that O has, only three were calculated.", "The defect's levels aren't settled, since at a charge of −1 the whole cell rearranged. Started from the same rearrangement, the perfect supercell gains nothing that matters in PBEsol, so the rearrangement is the defect's own, and reaches too far for this cell.", "The study goes on without counting those runs of the defect, so none of the numbers below is settled. That leaves no calculated state at a charge of −1, though one there may be stable. It may lie far lower, so any formation energy below may be far too high, and any charge beyond those that were calculated is a guess. As the Fermi level rises through the gap, the defect's charge goes from +1 to 0. (+1/0) lies 1.34 eV above the valence-band top and 0.86 eV below the conduction-band bottom. A missing state could only deepen the donor level.", "At a charge of +1, it has 3 Bi at 2.58 to 3.03 Å and 5 O at 2.82 to 2.97 Å, where O had 3 Bi at 2.14 to 2.66 Å and 5 O at 2.75 to 2.98 Å, and lies 0.7 Å off the site. At a charge of 0, with one unpaired electron and 69% of the atoms' spin on four O and one Bi, it has 3 Bi at 2.62 to 3.11 Å and 6 O at 2.85 to 3.13 Å, where O had 3 Bi at 2.14 to 2.66 Å and 5 O at 2.75 to 2.98 Å, and lies 0.9 Å off the site, and 2 O atoms have moved 0.6 to 0.7 Å off their sites.", "Formation energy, not settled: 2.18 eV with the Fermi level in mid-gap (1.08 eV at the valence-band top and 2.42 eV at the conduction-band bottom), with chemical potentials, counted from the elements at 0 K, of −1.20 eV for Cl and −0.04 eV for O, in equilibrium with Cl₂ gas at 1000 K and 1 bar, solid Bi₄O₇ from the Materials Project and solid BiO₂ from the Materials Project. By these energies the crystal can't form from O₂ at 1000 K and 1 bar (−1.10 eV for O), so, of the growths that its competing phases allow, the one that needs the least of that gas is taken, whether or not it is the best. These energies put the crystal 26 meV per atom above its competing phases of other formulas, which is within the functional's error, so it is taken as level with them, which narrows the chemical potentials' range or fixes them.", "At a charge of 0 the defect can capture a hole from the valence-band top, which frees 1.34 eV. Its luminescence isn't settled, since its levels aren't, so these numbers are only for information. The atoms then move, by 3.6 amu^½ Å in mass-weighted distance, and give 0.70 eV to phonons, so the emission peaks at 0.64 eV. Of that relaxation, 0.24 eV is the correction for the cell's size, mostly for the ions' polarisation beyond it. The motion and its forces are only those within the cell. By the forces that set off that motion, the phonons' mean energy is 44 meV, and so the Huang–Rhys factor is 16. That makes the band 0.41 eV wide at half its height in the cold, and 0.50 eV at 300 K. The two states' parabolas cross 0.15 eV up, which is the classical barrier to capture without light. Any error in HSE06's gap passes into these energies.", "At a charge of −1 at least one starting structure didn't settle, or rearranged the whole cell, and is left out.", "These further numbers aren't settled. A state at a charge of −1 isn't counted, since the whole cell rearranged. If it is counted, then by r²SCAN's own states, at +1, 0 and −1, (+1/−1) lies 0.97 eV below the conduction-band bottom."]}, "run_times": {"this_property": ["Our DFT code, r²SCAN single point (28 atoms, 24 k-points): 11 s on 4 vCPUs (Intel Xeon 6975P-C).", "Our DFT code, HSE06 single point with band energies (28 atoms, 48 k-points, bands at 2 k-points): 2.9 min on 32 vCPUs (AMD EPYC).", "Our DFT code, r²SCAN single point with band energies (28 atoms, 48 k-points, bands at 4 k-points): 22 s on 4 vCPUs (AMD EPYC 9R14).", "Our DFT code, r²SCAN DFPT Γ-point phonons, permittivity and Born charges with their ground state (28 atoms, 48 k-points, further k-points of its own for the field's response): 8 s on one H100 GPU.", "pydefect, finite-size charge corrections, 14 runs: 2 to 3 s each on 4 vCPUs (AMD EPYC), summing to 33 s.", "Its runs, timed or not, include those on the perfect crystal, and any on an element, but not those behind its hull of competing phases."]}}